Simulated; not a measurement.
{"formula": "VP", "space_group": "Pnma", "property": "plasma frequency and Fermi velocity", "method": {"name": "r²SCAN", "program": "The DFT code and BoltzTraP2 26.3.1", "known_error": "In our tests on 28 metals, its plasma frequencies missed the measured ones by 13% in the median and were mostly too high, most of all in the magnets Fe and FeSn, at 1.7 and 2.6 times the measured."}, "notes": ["BoltzTraP2 interpolated the bands from 780 irreducible k-points. The sums over the Fermi surface are at 300 K, without spin–orbit coupling. The plasma frequency is Drude's, unscreened. All electrons are taken to have one mean free path λ, which isn't calculated. Correlations that make electrons heavier are left out.", "These are the figures of the magnetic order that is given, and can change much with that order."], "caution": "The crystal's structure or ground state is in some doubt; see the notes after the results.", "values": {"plasma_frequency_eV": 1.95, "rms_fermi_velocity_1e5_m_per_s": 2.36, "resistivity_times_mean_free_path_1e-16_ohm_m2": 31.8, "lowest_plasma_frequency_eV": 1.63, "highest_plasma_frequency_eV": 2.24, "resistivity_times_mean_free_path_along_best_axis_1e-16_ohm_m2": 25.0, "resistivity_times_mean_free_path_along_worst_axis_1e-16_ohm_m2": 42.6}, "structure": {"cell": {"a": 5.541, "b": 3.2, "c": 6.109}, "sites": [["V", "4c", 0.0053, 0.25, 0.1912], ["P", "4c", 0.1915, 0.25, 0.5691]], "relaxed_in": "r²SCAN", "starting_structure": "a calculated one from the Alexandria database"}, "ground_state": {"method": "r²SCAN", "program": "dft", "energy_above_hull_meV_per_atom": 39, "magnetic_order": "antiferromagnetic"}, "notes_on_the_results": {"notes": ["The plasma frequency is 2.24 eV along b, 1.95 along c and 1.63 along a, with a root mean square of 1.95. On their own k-mesh, these sums have 0.35 states per eV and atom at the Fermi level.", "The resistivity times λ is 25.0 × 10⁻¹⁶ Ω m² along b, 32.5 along c and 42.6 along a, with a harmonic mean of 31.8.", "The remaining notes are on the crystal's structure and ground state.", "The crystal lies 39 meV per atom above another structure of this formula, a measured one (COD 1539250) in space group P6_3/mmc.", "DFT often gives a metal weak moments that the real one lacks, so this one's may not be real."]}, "run_times": {"this_property": ["r²SCAN single point with band energies, 5 runs (8 atoms, 792 k-points, spin-polarised): from 24 s (bands at 126 k-points) to 51 s (bands at 780 k-points) on 16 vCPUs (Intel Xeon), summing to 2.7 min.", "BoltzTraP2, band interpolation and Boltzmann transport, 3 runs (8 atoms, 10 bands): from 5 s (126 irreducible k-points) to 7 s (780 irreducible k-points) on 4 vCPUs (Intel Xeon), summing to 18 s.", "Together these used 45 vCPU-minutes."]}}